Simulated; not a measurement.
{"formula": "HfO2", "space_group": "P2_1/c", "property": "an insulator's optical gap, which is its quasiparticle gap less the exciton's binding", "method": {"name": "G₀W₀ with the Bethe–Salpeter equation, starting from the crystal as relaxed in r²SCAN", "program": "dft", "as_run": ["Optical gap by G₀W₀ and the Bethe–Salpeter equation, in the DFT code, from r²SCAN's states on its structure from r²SCAN. Spin–orbit coupling, phonons and the ions' screening are left out."], "by_quantity": ["optical gap: G₀W₀ and the Bethe–Salpeter equation, for the lowest exciton, which may be dark or indirect"], "in_general": "The lowest singlet exciton's binding energy is taken off G₀W₀'s gap from r²SCAN, which copper can make 1 eV too low. Spin–orbit coupling, phonons and the ions' screening are left out. The result missed 45 measured optical gaps above 3 eV by 0.4 eV on average, against HSE06's 0.8. It was 0.3 eV too high in d⁰ and f⁰ oxides under 5 eV, probably partly because our basis is incomplete, and averaged 0.3 too low above 5 eV. The DFT code calculates the quasiparticle levels and solves the equation. Our own scripts extrapolate both in k-points and basis, subtract the binding from the gap, and use the Wannier–Mott formula for an exciton that is too wide.", "caveats": ["No parameter was fitted to measurement, but r²SCAN is G₀W₀'s usual start here because it came nearest to measured gaps in tests, which may have included this crystal."]}, "notes": ["Optical gap by G₀W₀ and the Bethe–Salpeter equation, in the DFT code, from r²SCAN's states on its structure from r²SCAN. Spin–orbit coupling, phonons and the ions' screening are left out."], "structure": {"cell": {"a": 5.114, "b": 5.181, "c": 5.296, "beta": 99.49}, "sites": [["Hf", "4e", 0.2238, 0.0419, 0.2919], ["O", "4e", 0.0521, 0.7424, 0.5214], ["O", "4e", 0.4302, 0.1665, 0.6558]], "relaxed_in": "r²SCAN", "starting_structure": "a measured one from the Crystallography Open Database"}, "values": {"optical_gap_by_G₀W₀_and_the_Bethe–Salpeter_equation_in_eV": 5.61, "energy_of_the_lowest_direct_exciton_by_G₀W₀_and_the_Bethe–Salpeter_equation_in_eV": 5.69, "excess_of_the_least_direct_gap_over_the_band_gap_by_G₀W₀_before_the_exciton_in_eV": 0.08, "binding_energy_of_the_exciton_that_the_optical_gap_counts_in_eV": 0.58, "band_gap_by_G₀W₀_before_the_exciton_in_eV": 6.19, "is_found_to_have_a_dark_or_weak_lowest_exciton_with_no_bright_line_within_0.4_eV_(counted_as_no_if_its_brightness_isn't_calculated)": false}, "notes_on_the_results": {"notes": ["Band gap by G₀W₀: 6.19 eV, indirect, from Γ to the zone-boundary point k = (0.5, 0, 0). The least direct gap is 6.27 eV, at a point near k = (0.45, 0, 0.13). Here k is in the reciprocal axes of the conventional cell.", "On r²SCAN's bands, all moved by one shift, the equation binds the lowest singlet exciton by 0.60 eV below the least direct gap, with an electronic permittivity of 4.22 in the random-phase approximation, after numerical corrections to the 0.59 and 0.59 eV that meshes of 64 and 126 k-points give. On G₀W₀'s own levels, by a run on a coarse mesh, that becomes 0.58 eV.", "The lowest singlet is bright.", "Optical gap: 5.61 eV, with a numerical error of about 0.10 eV. The binding energy is taken off the band gap, which lies a little under the least direct one."], "on_the_method": {"uncertainty_of_the_calculation": {"optical gap": "0.1 eV"}}}, "run_times": {"this_calculation": ["G₀W₀@r²SCAN quasiparticle energies with their ground state, 5 runs (12 atoms): from 44 s (4 k-points, 390 bands, 100 eV screening cutoff) to 15 min (4 k-points, 1,394 bands, 260 eV screening cutoff) on 4 vCPUs (Intel Xeon), summing to 28 min.", "G₀W₀@r²SCAN quasiparticle energies with their ground state (12 atoms, 54 k-points, 390 bands, 100 eV screening cutoff): 10 min on 16 vCPUs (Intel Xeon).", "r²SCAN single point with band energies, 3 runs (12 atoms): from 11 s (72 k-points, bands at 18 k-points) to 39 s (280 k-points, bands at 32 k-points) on 4 vCPUs (Intel Xeon), summing to 75 s.", "r²SCAN single point with band energies (12 atoms, 280 k-points, bands at 53 k-points): 6 s on 16 vCPUs (AMD EPYC).", "r²SCAN DFPT permittivity and Born charges with their ground state (12 atoms, 90 k-points, 144-point k-mesh for the field's response in a reduced basis): 2.5 min on 16 vCPUs (Intel Xeon).", "BSE@r²SCAN singlet and triplet excitons with their ground state and RPA screening, 5 runs (12 atoms): from 43 s (40 k-points, 13 valence and 9 conduction bands, 111 empty bands in the screening, 50 eV screening cutoff) to 5.4 min (40 k-points, 24 valence and 33 conduction bands, 363 empty bands in the screening, 110 eV screening cutoff) on 16 vCPUs, summing to 14 min.", "BSE@G₀W₀@r²SCAN singlet exciton with its quasiparticle energies and ground state (12 atoms, 64 k-points, 13 valence and 9 conduction bands, 314 empty bands in the screening, 100 eV screening cutoff): 15 min on 16 vCPUs (Intel Xeon).", "Together these used 13 vCPU-hours."]}}